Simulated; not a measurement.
{"formula": "La3In2Al4", "space_group": "C2/m", "property": "plasma frequency and Fermi velocity", "method": {"name": "r²SCAN", "program": "The DFT code and BoltzTraP2 26.3.1", "known_error": "In our tests on 28 metals, its plasma frequencies missed the measured ones by 13% in the median and were mostly too high, most of all in the magnets Fe and FeSn, at 1.7 and 2.6 times the measured."}, "notes": ["BoltzTraP2 interpolated the bands from 642 irreducible k-points. The sums over the Fermi surface are at 300 K, without spin–orbit coupling. The plasma frequency is Drude's, unscreened. All electrons are taken to have one mean free path λ, which isn't calculated. Correlations that make electrons heavier are left out."], "values": {"plasma_frequency_eV": 3.35, "rms_fermi_velocity_1e5_m_per_s": 4.81, "resistivity_times_mean_free_path_1e-16_ohm_m2": 22.3, "lowest_plasma_frequency_eV": 2.74, "highest_plasma_frequency_eV": 3.61, "resistivity_times_mean_free_path_along_best_axis_1e-16_ohm_m2": 18.8, "resistivity_times_mean_free_path_along_worst_axis_1e-16_ohm_m2": 30.4}, "structure": {"cell": {"a": 11.986, "b": 4.548, "c": 9.081, "beta": 101.39}, "sites": [["La", "2a", 0, 0, 0], ["La", "4i", 0.3345, 0, 0.3311], ["In", "4i", 0.3869, 0, 0.7222], ["Al", "4i", 0.0531, 0, 0.3919], ["Al", "4i", 0.2738, 0, 0.9478]], "relaxed_in": "r²SCAN", "starting_structure": "a calculated one from the Alexandria database"}, "ground_state": {"method": "r²SCAN", "program": "dft", "energy_above_hull_meV_per_atom": 20, "magnetic_order": "none"}, "notes_on_the_results": {"notes": ["The plasma frequency is 3.61 eV along b, 3.60 at 15° from [10−1] and 2.74 along [101], with a root mean square of 3.35. On their own k-mesh, these sums have 0.50 states per eV and atom at the Fermi level.", "The resistivity times λ is 18.8 × 10⁻¹⁶ Ω m² along b, 20.5 at 13° from [10−1] and 30.4 at 3° from [101], with a harmonic mean of 22.3."]}, "run_times": {"this_property": ["r²SCAN single point with band energies, 5 runs (9 atoms, 200 k-points): from 10 s (bands at 86 k-points) to 24 s (bands at 320 k-points) on 16 vCPUs (AMD EPYC), summing to 87 s.", "BoltzTraP2, band interpolation and Boltzmann transport, 3 runs (9 atoms, 6 bands): from 4 s (86 irreducible k-points) to 6 s (642 irreducible k-points) on 4 vCPUs (AMD EPYC), summing to 14 s.", "Together these used 24 vCPU-minutes."]}}